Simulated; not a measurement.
{"formula": "NaBa2YTe4", "space_group": "P2/m", "property": "effective masses", "method": {"name": "r²SCAN+rVV10 without spin–orbit coupling or phonons, as the bare bands' conductivity masses, averaged over each edge's carriers at 300 K", "program": "The DFT code and BoltzTraP2 26.3.1", "known_error": "In our tests against HSE06 with spin–orbit coupling, r²SCAN's mean masses were 8% off for the electrons of 12 semiconductors and 13% off for the holes of nine, which were mostly too light."}, "notes": ["A carrier's mass is the harmonic mean over directions.", "The distance to the next band is the least at one k-point, among the states within 0.1 eV of the edge.", "Spin–orbit coupling on its heavy atoms can change the masses markedly.", "The remaining notes are on the crystal's structure and ground state.", "Without spin–orbit coupling, a narrow gap in r²SCAN+rVV10 of a compound of Sb, Te, Hg or Tl can be too wide as well as too narrow.", "With spin–orbit coupling a gap in r²SCAN+rVV10 is usually too narrow, so it needn't be nearer the real one than the gap without."], "values": {"electron_mass_mₑ": 0.41, "electron_masses_by_direction_mₑ": {"along b": 0.27, "along [101]": 0.3, "along [10−1]": 3.4}, "electron_density_of_states_mass_mₑ": 0.62, "effective_density_of_conduction_states_at_300_K_per_cm3": 1.2e+19, "conduction_bottom_at": "Γ", "distance_to_the_next_conduction_band_eV": 1.37, "hole_mass_mₑ": 0.83, "hole_masses_by_direction_mₑ": {"along b": 0.66, "at 6° from a": 0.75, "at 6° from the normal to the ab plane": 1.3}, "hole_density_of_states_mass_mₑ": 1.2, "effective_density_of_valence_states_at_300_K_per_cm3": 3.2e+19, "valence_top_at": "Γ", "distance_to_the_next_valence_band_eV": 0.0}, "structure": {"cell": {"a": 8.093, "b": 4.689, "c": 8.14, "beta": 108.8}, "sites": [["Na", "1a", 0, 0, 0], ["Ba", "1e", 0.5, 0.5, 0], ["Ba", "1g", 0.5, 0, 0.5], ["Y", "1f", 0, 0.5, 0.5], ["Te", "2m", 0.2176, 0, 0.7324], ["Te", "2n", 0.2223, 0.5, 0.2533]], "relaxed_in": "r²SCAN+rVV10", "starting_structure": "a calculated one from the Alexandria database"}, "ground_state": {"method": "r²SCAN+rVV10", "program": "dft", "energy_above_hull_meV_per_atom": 67, "magnetic_order": "none"}, "run_times": {"this_property": ["r²SCAN+rVV10 single point with band energies, 5 runs (8 atoms, 32 k-points): from 4 s (bands at 63 k-points) to 21 s (bands at 320 k-points) on 16 vCPUs, summing to 50 s.", "r²SCAN+rVV10 single point with band energies (8 atoms, 32 k-points, bands at 31 k-points): 13 s on 4 vCPUs (Intel Xeon).", "BoltzTraP2, band interpolation and Boltzmann transport (8 atoms, 5 bands, 604 irreducible k-points): 28 s on 4 vCPUs (AMD EPYC).", "Together these used 16 vCPU-minutes."]}}